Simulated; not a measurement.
{"formula": "CeC2", "space_group": "I4/mmm", "property": "relaxed structure and ground state", "method": {"name": "r²SCAN-L", "program": "VASP 6.6.1", "in_general": "The crystal is relaxed with density functional theory in VASP, a plane-wave PAW code, using r²SCAN-L, a meta-GGA functional that takes the density's Laplacian in place of the orbitals' kinetic energy, with spin. DFT starts from a learned potential's guess (PET-MAD or PET-OMat) where that lies near the starting structure, and from the starting structure too where the guess goes far. A few collinear magnetic orders are tried wherever a moment survives, and the relaxation keeps the starting symmetry unless such an order lowers it. All this is at 0 K, for perfectly ordered crystals, without zero-point energy, spin–orbit coupling, a Hubbard U or long-range dispersion forces. VASP gives the energies, forces and stresses, and our own optimiser moves the atoms and the cell, with the stress corrected for the finite cutoff. With moments it converges badly in VASP at these settings. In our tests on 16 small magnets a tenth of its runs failed, and only four crystals had a result after four or more hours on 16 CPUs. Four elements that it doesn't take here converged in it to energies that seem too low by over 0.1 eV per atom, and a compound could do the same.", "caveats": ["In our tests this functional took one or more elements, which it isn't run on, to energies that seem too low by over 0.1 eV per atom. A compound could do the same."]}, "values": {"volume_Å3_per_atom": 15.7, "density_g_per_cm3": 5.79, "formation_energy_eV_per_atom": -0.364, "band_gap_eV": 0.0, "magnetic_order": "antiferromagnetic", "net_spin_moment_μB_per_formula_unit": 0.0, "largest_atomic_spin_moment_μB": 0.76}, "structure": {"cell": {"a": 3.836, "c": 6.402}, "sites": [["Ce", "2a", 0, 0, 0], ["C", "4e", 0, 0, 0.3985]], "relaxed_in": "r²SCAN-L", "starting_structure": "a measured one from the Crystallography Open Database", "before_relaxation": {"space_group": "I4/mmm", "cell": {"a": 3.875, "c": 6.477}, "sites": [["Ce", "2a", 0, 0, 0], ["C", "4e", 0, 0, 0.4011]]}}, "measured": ["Measured at an unlisted temperature: a = 3.875 Å and c = 6.477 Å (Atoji, Journal of Chemical Physics 46, 1891, 1967; COD 1528322). The relaxed volume is 3.1% smaller. In the measured cell, the relaxed fractional coordinates put every atom within 0.02 Å of its measured place."], "notes_on_the_results": {"notes": ["Relaxed CeC₂: space group I4/mmm, 3 atoms in the primitive cell, 15.70 Å³ per atom, 5.79 g/cm³", "Neighbours: Ce has 10 C (2 at 2.55 and 8 at 2.79 Å) and 4 Ce at 3.84 Å. C has 1 C at 1.30 Å and 5 Ce (1 at 2.55 and 4 at 2.79 Å).", "Formation energy: −0.364 eV per atom, from fcc Ce (space group Fm-3m) and graphite (space group P6_3/mmc).", "Ce's 4f electrons are in the valence. Functionals often place such levels poorly, and we haven't tested r²SCAN-L on them.", "Magnetism: antiferromagnetic, with no net moment. Spins are parallel out to 3.84 Å, and opposed in all of the Ce–Ce pairs at 4.20 Å and in none at 5.42 Å. The spins form alternating (001) layers, 3.2 Å apart. The moments within atomic spheres, whose radii are about 0.4 of each atom's shortest bond and so grow with it, are Ce ±0.76 μB.", "This is the lowest state found from nine collinear starts. On the structure relaxed from parallel spins, rougher runs with fewer k-points give the states these energies in meV per Ce, by the share of Ce–Ce pairs that are opposed: this order (none at 3.83 Å, all at 4.19 Å and none at 6.40 Å), −0.6; parallel, 0; half at 3.83 Å, 1/4 at 4.19 Å and none at 6.40 Å, +2.6; none at 3.83 Å, half at 4.19 Å and all at 6.40 Å, +3.3; all at 3.83 Å, half at 4.19 Å and all at 6.40 Å, +5.3. With each relaxed and with the full k-points, this state lies 10.9 meV per Ce below parallel spins. The list leaves out further states, from +98 up.", "Band gap (r²SCAN-L): none, so it is a metal. The density of states at the Fermi level, averaged over about 0.1 eV, is 0.81 per eV per atom."]}, "run_times": {"this_calculation": ["VASP, r²SCAN-L single point, 10 runs (light settings): from 76 s (3 atoms, 8×8×8 k-mesh) to 1.9 h (12 atoms, 128 k-points, spin-polarised) on 4 vCPUs, summing to 5.1 h.", "VASP, r²SCAN-L single point (6 atoms, 1,176 k-points, spin-polarised): 22 min on 16 vCPUs (Intel Xeon).", "The learned potential PET-OMat, finite-difference Hessian to precondition DFT's relaxation, 6 runs: from 9 s to 11 s (both of those: 6 atoms) on 4 vCPUs (AMD EPYC), summing to 61 s.", "VASP, r²SCAN-L relaxation, 2 runs (3 atoms, 432 k-points, spin-polarised): 19 min (6 steps) and 21 min (4 steps) on 4 vCPUs (AMD EPYC).", "VASP, r²SCAN-L relaxation, 4 runs (spin-polarised): from 18 min (3 atoms, 2,400 k-points, 3 steps) to 38 min (6 atoms, 192 k-points, 13 steps) on 16 vCPUs (Intel Xeon), summing to 1.7 h.", "VASP, r²SCAN-L single point with band energies (6 atoms, 1,176 k-points, bands at 126 k-points, spin-polarised): 23 min on 16 vCPUs (Intel Xeon).", "Together these used 62 vCPU-hours."]}}